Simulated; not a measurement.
{"formula": "RbPtPaS3", "space_group": "Cmcm", "property": "band gap under pressure", "method": {"name": "r²SCAN+rVV10, from cells of slightly less and more volume with the shape and atoms relaxed, at 0 K", "program": "dft", "known_error": "In our tests of r²SCAN on nine mostly stiff crystals without moments, the gap's dE/d ln V was on average 1.0 eV from the measured one and its dE/dP 7 meV per GPa, though a soft crystal's error per GPa can be many times that."}, "notes": ["The remaining notes are on the crystal's structure and ground state.", "Few compounds of Pa have been made, so a missing competing phase is likelier than usual.", "The ground state's two gaps alone don't show whether spin–orbit coupling has inverted the bands.", "With spin–orbit coupling a gap in r²SCAN+rVV10 is usually too narrow, unless the bands are inverted, so it needn't be nearer the real one than the gap without."], "caution": "Some of these results are doubtful; see the notes after them.", "structure": {"cell": {"a": 3.969, "b": 14.463, "c": 10.084}, "sites": [["Rb", "4c", 0, 0.2545, 0.25], ["Pt", "4c", 0, 0.5325, 0.25], ["Pa", "4a", 0, 0, 0], ["S", "4c", 0, 0.9359, 0.25], ["S", "8f", 0, 0.3762, 0.5501]], "relaxed_in": "r²SCAN+rVV10", "starting_structure": "a calculated one from the Alexandria database"}, "values": {"gap_slope_with_pressure_meV_per_GPa": 9.5, "gap_slope_with_log_volume_eV": -0.4, "least_direct_gap_slope_with_log_volume_eV": -0.17, "hydrostatic_bulk_modulus_GPa": 42.0}, "ground_state": {"method": "r²SCAN+rVV10", "program": "dft", "energy_above_hull_meV_per_atom": 10, "band_gap_eV": 0.61, "band_gap_with_spin_orbit_eV": 0.45, "magnetic_order": "none"}, "notes_on_the_results": {"notes": ["With 2% less and more volume (steps of 0.02 in ln V), and the shape and atoms relaxed, the pressure changes by +0.89 and −0.79 GPa, which is a bulk modulus of 42.0 GPa. Each 1% of volume changes a by 0.17%, b by 0.68% and c by 0.15%.", "The r²SCAN+rVV10 gap changes by +8 meV when squeezed and by −8 meV when stretched, so dE/d ln V is −0.40 eV and dE/dP is 9.5 meV per GPa.", "The least direct gap changes by +4 meV when squeezed and by −3 meV when stretched, so its dE/d ln V is −0.17 eV and its dE/dP is 4.1 meV per GPa.", "Its elastic constants didn't settle whether the structure is mechanically stable, and these results are for it with its symmetry kept.", "A slope of under 1 eV in the volume is within the method's error, so even its sign is unsure.", "Spin–orbit coupling may invert the bands, and these values, which leave it out, could then be far off.", "The remaining notes are on the crystal's structure and ground state.", "At its size, the gap in r²SCAN+rVV10 is typically 20 to 40% too narrow, by our tests, and can be under half the real one."]}, "run_times": {"this_property": ["r²SCAN+rVV10 relaxation in a fixed cell, 6 runs (12 atoms, 144 k-points): from 9 s (2 steps) to 24 s (4 steps) on 16 vCPUs (Intel Xeon), summing to 97 s.", "r²SCAN+rVV10 single point with band energies, 3 runs (12 atoms, 96 k-points): from 7 s (bands at 31 k-points) to 12 s (bands at 54 k-points) on 16 vCPUs (Intel Xeon), summing to 28 s.", "Together these used 33 vCPU-minutes."]}}